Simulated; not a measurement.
{"material": "amorphous SiO₂/largely crystalline HfO₂ with an oxide layer of 75% Ta and 25% Cs", "family": "dipole layers between amorphous silica and largely crystalline hafnia", "design": {"dopant": "Ta", "codopant": "Cs", "share": 25}, "added_cations_1e14_per_cm2": {"Cs": 1.81, "Ta": 5.44}, "method": "Learned potentials made this structure. NEP89 quenched the two films, and PET-MAD relaxed them, and then, with every mass set to 25 u, melted the middle of the stack at 5000 K, held it at 3200 K for 4.5 ps, cooled it to 1400 K in 9 ps and then to 100 K, and relaxed it. r²SCAN at 500 eV (PAW, Γ point, dipole correction) then relaxed it for up to 12 steps, towards 0.12 eV/Å. Atoms tagged 0 stayed where the potentials put them, and those tagged 2 moved as one body. The undoped stacks' and crystalline oxides' values were calculated beforehand in the DFT code, with the same PAW files. A threshold shift is the vacuum step of a blank, which is the same stack with a layer of HfO₂, less this stack's.", "check_against_measurements": "This method missed its check: for six elements, differences between mean shifts were 0.32 V off, where 0.25 was allowed and predicting no change gives 0.44. That supports a large change's direction, and not its size. The other quantities are unchecked. No measured shift was compared for Cs.", "limits": "There is no silicon channel, gate metal or fixed charge, and the layer was put at the interface by hand. The potentials have no explicit long-range electrostatics. PET-MAD's energies favour large dipoles more than r²SCAN's do, so it probably exaggerates differences between layers. The slab's free faces can set its gap. The melt's height is fixed by an assumed volume for each oxide, which the added thickness mostly repeats.", "note": "This is one small glass. Its step scatters from glass to glass by 0.6 to 1.2 V, depending on the layer, so only the mean of many is a prediction. A state's shares are as the DFT code divides it among the atoms, and another division would give other shares.", "zero_of_the_shifts": "The blank only adds HfO₂ to HfO₂, which should shift nothing, yet its vacuum step lies 0.26 ± 0.05 V from that of the stack with no layer, for an unknown cause. So the zero of these shifts is unsure by about that much, and those from the blank were mostly more negative than the measured ones.", "threshold_shift_of_all_cells_V": {"mean": -0.837, "standard_error": 0.093, "cells": 128, "mean_from_the_stack_with_no_layer": -0.572}, "r2SCAN": {"vacuum_step_hafnia_less_silica_eV": -0.903, "slab_gap_eV": 3.866, "highest_filled_state_shares": {"Si": 0.0, "O": 0.96, "Hf": 0.02, "Ta": 0.02, "Cs": 0.0}, "lowest_empty_state_shares": {"Si": 0.01, "O": 0.34, "Hf": 0.03, "Ta": 0.62, "Cs": 0.0}, "threshold_shift_V": -0.641, "largest_force_left_eV_per_angstrom": 0.443, "dopants": {"Cs": {"effective_coordination_number": 11.16, "oxygen_bond_angstrom": 3.443, "share_of_its_oxygens_on_Si": 0.44, "share_of_its_oxygens_on_Hf": 0.48}, "Ta": {"effective_coordination_number": 5.1, "oxygen_bond_angstrom": 1.947, "share_of_its_oxygens_on_Si": 0.24, "share_of_its_oxygens_on_Hf": 0.6}}, "Si_O_Si_bridges": 45, "oxygens_on_one_Si": 6, "O_O_bonds": 0}, "structure_from_the_learned_potentials": {"cell_angstrom": [10.5, 10.5, 30.0], "elements": "Si O Si Si Si O O O O Si O O Si O O O O O Si O O Si O O Si Si O Si O Si O O O O Si O O Si O Si O O O Si Si O Si Si Si O Si O O O Si O O O O O O O O Si O O O O O Si O O Hf O Hf O O O O O O Hf O O O Hf Hf O Hf O O Hf Hf Hf O O Hf O Hf O O Hf Hf Hf O Hf O O O Hf O O Hf Hf Hf O O O O O O Hf O O Hf O O O O O O O O O O Hf O O Hf Hf O O O O O O Ta O Ta O O Ta O O O O O Ta Cs O Cs O O O O O Ta Ta", "tags": "000010011100010000011100110110011101101110000110110000111001101111001000221212122212212122222111211121122122221122122121122111222221111112111111111111111111111111111111", "positions_angstrom": [[8.664, 9.329, 6.324], [10.185, 8.838, 6.263], [7.684, 6.596, 6.177], [7.259, 2.282, 8.603], [7.743, 8.755, 11.826], [2.057, 10.131, 6.245], [5.978, 1.662, 7.809], [2.559, 5.416, 11.171], [8.077, 3.079, 16.228], [2.732, 2.338, 9.219], [9.453, 3.037, 5.33], [3.985, 9.291, 7.72], [4.941, 5.082, 6.35], [10.228, 10.307, 9.746], [10.035, 4.465, 7.579], [1.264, 8.725, 8.309], [8.048, 9.364, 7.844], [1.68, 3.224, 8.376], [7.469, 8.053, 8.644], [3.8, 7.568, 11.902], [3.545, 7.274, 9.424], [1.541, 8.421, 14.846], [6.226, 5.941, 5.834], [8.746, 0.332, 5.714], [5.201, 4.37, 9.292], [3.76, 6.396, 10.781], [8.416, 2.32, 7.488], [9.145, 0.671, 10.622], [4.095, 3.189, 9.504], [5.539, 1.998, 6.263], [4.389, 0.881, 5.993], [0.204, 5.998, 12.407], [0.242, 7.929, 10.713], [7.967, 1.446, 9.802], [3.386, 0.126, 7.034], [2.151, 1.894, 10.675], [0.364, 4.868, 10.0], [2.026, 5.938, 6.198], [8.317, 10.272, 11.673], [3.579, 9.162, 11.479], [6.675, 3.667, 9.262], [6.88, 1.986, 5.341], [7.811, 8.13, 5.576], [4.512, 8.522, 9.021], [0.859, 4.606, 8.493], [10.076, 1.703, 11.448], [1.084, 2.061, 11.917], [1.22, 8.806, 6.687], [1.028, 4.997, 11.473], [5.045, 5.406, 10.549], [9.922, 4.499, 5.95], [8.8, 5.603, 5.555], [1.813, 5.718, 7.798], [5.887, 7.891, 8.503], [10.451, 7.586, 12.286], [1.071, 3.625, 12.292], [10.049, 4.911, 17.179], [4.932, 5.23, 7.954], [3.539, 5.602, 5.732], [2.171, 9.546, 10.737], [1.085, 9.882, 15.4], [0.9, 5.006, 5.434], [4.693, 9.478, 10.311], [0.872, 9.138, 9.833], [7.698, 8.165, 10.267], [8.904, 7.914, 12.609], [4.967, 3.49, 6.039], [1.839, 7.519, 5.944], [0.983, 8.313, 13.304], [8.409, 1.913, 5.916], [7.998, 6.759, 7.791], [3.024, 1.074, 8.278], [6.272, 5.251, 23.144], [7.384, 3.501, 22.854], [4.846, 10.437, 20.468], [10.105, 10.499, 22.656], [8.782, 1.324, 18.092], [7.715, 1.752, 24.668], [7.138, 5.484, 16.974], [4.906, 1.749, 24.62], [10.104, 3.494, 22.652], [3.608, 10.498, 24.243], [2.733, 2.984, 15.07], [2.136, 10.498, 22.851], [7.386, 0.003, 22.854], [9.83, 7.205, 20.564], [1.021, 1.748, 23.133], [3.3, 3.357, 18.725], [1.022, 8.748, 23.136], [2.464, 8.749, 24.665], [2.463, 1.751, 24.659], [8.86, 3.498, 24.241], [1.022, 5.247, 23.134], [10.06, 3.422, 20.507], [8.784, 1.687, 20.747], [6.393, 4.277, 14.213], [6.273, 8.753, 23.142], [6.057, 5.275, 20.975], [7.269, 1.957, 19.395], [3.562, 1.742, 20.688], [4.856, 0.001, 22.66], [4.682, 6.944, 20.591], [2.0, 8.807, 19.202], [8.86, 0.001, 24.243], [7.717, 5.25, 24.67], [2.159, 1.65, 19.234], [10.158, 1.749, 24.612], [4.907, 5.25, 24.618], [2.134, 6.998, 22.852], [6.27, 1.752, 23.143], [3.935, 9.941, 12.81], [0.28, 1.994, 16.061], [3.609, 6.998, 24.244], [3.606, 3.498, 24.243], [9.961, 0.025, 20.564], [10.103, 6.997, 22.652], [4.906, 8.748, 24.615], [3.448, 8.553, 20.501], [2.463, 5.248, 24.664], [5.309, 6.603, 18.668], [6.09, 1.617, 21.041], [8.862, 6.999, 24.244], [7.716, 8.755, 24.669], [0.874, 1.818, 20.994], [4.474, 3.643, 20.524], [5.94, 3.496, 19.077], [4.855, 6.999, 22.659], [10.158, 5.247, 24.609], [4.855, 3.499, 22.66], [2.135, 3.5, 22.847], [10.158, 8.744, 24.611], [5.559, 7.518, 15.121], [0.821, 10.483, 19.017], [5.91, 8.771, 21.011], [3.481, 5.344, 20.665], [4.404, 7.15, 16.789], [0.261, 5.265, 20.915], [7.384, 7.002, 22.859], [4.643, 0.385, 17.005], [6.969, 5.321, 18.958], [0.833, 8.757, 20.99], [5.932, 0.555, 18.706], [0.641, 7.311, 15.71], [8.304, 6.471, 19.681], [2.586, 7.466, 17.737], [2.701, 1.561, 17.126], [1.892, 1.165, 15.169], [1.526, 1.28, 13.263], [3.417, 3.523, 16.758], [0.375, 7.334, 18.785], [8.846, 9.004, 20.29], [6.427, 4.035, 15.944], [4.9, 8.961, 17.269], [5.168, 2.501, 16.485], [3.552, 0.244, 15.218], [8.498, 3.734, 19.155], [6.428, 8.809, 12.784], [5.091, 9.09, 14.241], [8.177, 8.88, 16.976], [0.524, 2.936, 18.754], [5.023, 2.337, 12.595], [2.17, 5.001, 16.893], [3.388, 10.426, 18.855], [3.134, 8.097, 15.015], [5.974, 10.318, 15.274], [4.645, 4.99, 16.409], [0.838, 6.236, 17.237], [9.634, 2.822, 17.272]]}, "structure_after_r2SCAN": {"cell_angstrom": [10.5, 10.5, 30.0], "elements": "Si O Si Si Si O O O O Si O O Si O O O O O Si O O Si O O Si Si O Si O Si O O O O Si O O Si O Si O O O Si Si O Si Si Si O Si O O O Si O O O O O O O O Si O O O O O Si O O Hf O Hf O O O O O O Hf O O O Hf Hf O Hf O O Hf Hf Hf O O Hf O Hf O O Hf Hf Hf O Hf O O O Hf O O Hf Hf Hf O O O O O O Hf O O Hf O O O O O O O O O O Hf O O Hf Hf O O O O O O Ta O Ta O O Ta O O O O O Ta Cs O Cs O O O O O Ta Ta", "tags": "000010011100010000011100110110011101101110000110110000111001101111001000221212122212212122222111211121122122221122122121122111222221111112111111111111111111111111111111", "positions_angstrom": [[8.664, 9.329, 6.324], [10.185, 8.838, 6.263], [7.684, 6.596, 6.177], [7.259, 2.282, 8.603], [7.762, 8.791, 11.8], [2.057, 10.131, 6.245], [5.978, 1.662, 7.809], [2.559, 5.416, 11.105], [8.143, 2.93, 16.273], [2.754, 2.354, 9.199], [9.453, 3.037, 5.33], [3.985, 9.291, 7.72], [4.941, 5.082, 6.35], [10.259, 10.377, 9.671], [10.035, 4.465, 7.579], [1.264, 8.725, 8.309], [8.048, 9.364, 7.844], [1.68, 3.224, 8.376], [7.469, 8.053, 8.644], [3.784, 7.578, 11.86], [3.546, 7.272, 9.395], [1.614, 8.54, 14.627], [6.226, 5.941, 5.834], [8.746, 0.332, 5.714], [5.214, 4.381, 9.291], [3.762, 6.398, 10.754], [8.416, 2.32, 7.488], [9.172, 0.7, 10.574], [4.121, 3.187, 9.474], [5.539, 1.998, 6.263], [4.389, 0.881, 5.993], [0.253, 6.068, 12.384], [0.173, 7.97, 10.639], [7.923, 1.414, 9.798], [3.386, 0.126, 7.034], [2.176, 1.927, 10.645], [0.346, 4.892, 9.988], [2.026, 5.938, 6.198], [8.441, 10.272, 11.661], [3.571, 9.167, 11.441], [6.686, 3.669, 9.26], [6.88, 1.986, 5.341], [7.811, 8.13, 5.576], [4.512, 8.522, 9.021], [0.859, 4.606, 8.493], [10.068, 1.805, 11.338], [1.075, 2.126, 11.827], [1.22, 8.806, 6.687], [1.034, 5.034, 11.453], [5.06, 5.421, 10.539], [9.922, 4.499, 5.95], [8.8, 5.603, 5.555], [1.813, 5.718, 7.798], [5.887, 7.891, 8.503], [10.432, 7.635, 12.216], [1.053, 3.666, 12.273], [10.42, 4.957, 16.83], [4.932, 5.23, 7.954], [3.539, 5.602, 5.732], [2.163, 9.555, 10.704], [1.242, 9.987, 15.256], [0.9, 5.006, 5.434], [4.683, 9.503, 10.279], [0.859, 9.175, 9.806], [7.714, 8.195, 10.249], [8.89, 7.909, 12.592], [4.967, 3.49, 6.039], [1.839, 7.519, 5.944], [0.983, 8.467, 13.126], [8.409, 1.913, 5.916], [7.998, 6.759, 7.791], [3.024, 1.074, 8.278], [6.493, 5.483, 22.736], [7.605, 3.733, 22.445], [5.096, 10.638, 20.092], [10.326, 10.731, 22.248], [9.238, 1.38, 18.045], [7.935, 1.984, 24.259], [7.493, 5.565, 16.556], [5.126, 1.981, 24.211], [10.325, 3.726, 22.244], [3.829, 10.73, 23.834], [2.876, 3.096, 14.736], [2.357, 10.73, 22.442], [7.606, 0.235, 22.446], [10.008, 7.46, 20.179], [1.241, 1.98, 22.725], [3.52, 3.6, 18.32], [1.243, 8.98, 22.727], [2.684, 8.982, 24.257], [2.684, 1.983, 24.251], [9.081, 3.731, 23.832], [1.243, 5.479, 22.726], [10.284, 3.654, 20.152], [8.963, 1.979, 20.492], [6.967, 4.138, 13.872], [6.494, 8.985, 22.734], [6.292, 5.483, 20.546], [7.517, 2.144, 19.027], [3.81, 1.979, 20.309], [5.077, 0.233, 22.252], [4.925, 7.157, 20.174], [2.215, 9.011, 18.869], [9.08, 0.233, 23.834], [7.937, 5.482, 24.262], [2.407, 1.861, 18.892], [10.378, 1.982, 24.204], [5.127, 5.482, 24.21], [2.355, 7.23, 22.444], [6.49, 1.984, 22.735], [3.955, 9.97, 12.739], [0.438, 2.098, 15.777], [3.829, 7.23, 23.836], [3.827, 3.73, 23.835], [10.138, 0.324, 20.091], [10.324, 7.23, 22.244], [5.127, 8.98, 24.207], [3.684, 8.746, 20.144], [2.684, 5.48, 24.256], [5.536, 6.775, 18.211], [6.312, 1.844, 20.625], [9.083, 7.231, 23.835], [7.937, 8.987, 24.261], [1.092, 2.031, 20.602], [4.723, 3.871, 20.114], [6.184, 3.681, 18.644], [5.076, 7.231, 22.251], [10.379, 5.479, 24.201], [5.076, 3.731, 22.252], [2.356, 3.732, 22.439], [10.379, 8.976, 24.203], [5.635, 7.508, 14.787], [1.112, 10.706, 18.639], [6.158, 8.983, 20.59], [3.724, 5.567, 20.244], [4.457, 7.111, 16.395], [0.478, 5.502, 20.513], [7.605, 7.234, 22.451], [4.876, 0.554, 16.693], [7.212, 5.509, 18.531], [1.033, 8.976, 20.589], [6.23, 0.683, 18.316], [0.703, 7.421, 15.462], [8.493, 6.7, 19.275], [2.755, 7.63, 17.47], [2.918, 1.751, 16.813], [2.047, 1.258, 14.945], [1.516, 1.263, 13.111], [3.647, 3.675, 16.354], [0.546, 7.511, 18.417], [9.064, 9.26, 19.874], [6.724, 4.098, 15.609], [4.872, 9.079, 16.606], [5.343, 2.625, 16.082], [3.714, 0.354, 14.957], [8.754, 3.933, 18.786], [6.424, 8.934, 12.669], [5.102, 9.214, 14.214], [8.361, 8.994, 16.611], [0.799, 3.153, 18.422], [5.721, 2.01, 12.33], [2.622, 5.377, 16.394], [3.67, 10.61, 18.513], [3.175, 8.132, 14.748], [6.177, 10.517, 15.012], [4.978, 5.052, 15.941], [1.105, 6.377, 16.941], [9.888, 2.937, 17.038]]}, "run_times": ["melt and quench of 2 cells with the learned potential PET-MAD, 64 runs (168 atoms): 2,110 to 6,771 s each on 4 vCPUs (AMD EPYC, Intel Xeon).", "r²SCAN relaxation, 128 runs (168 atoms): 144 to 1,174 s each on 16 vCPUs (AMD EPYC, Intel Xeon).", "HSE06 single point, 4 runs (168 atoms): 467 to 1,101 s each on 16 vCPUs (AMD EPYC)."]}